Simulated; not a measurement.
{"formula": "BaSi2", "space_group": "Pnma", "property": "self-trapping of a carrier as a small polaron", "of": {"carrier": "hole"}, "method": {"name": "r²SCAN supercell at one k-point, searched from several distortions in PBEsol, with the carrier's self-interaction avoided by taking its energy from an orbital of the distorted, neutral cell and its forces from a run with a twentieth of it", "program": "VASP 6.6.1, with our DFT code for the permittivities", "known_error": "In 34 cases in oxides and halides, of which only three were free holes, it agreed with measurement on whether a carrier traps itself."}, "notes": ["Only a few of the crystal's bonds and sites were distorted, so a trap elsewhere isn't ruled out."], "caution": "The crystal's structure or ground state is in some doubt; see the notes after the results.", "values": {"trapping_energy_eV": 0.0}, "structure": {"cell": {"a": 9.019, "b": 6.762, "c": 11.604}, "sites": [["Ba", "4c", 0.0142, 0.25, 0.1922], ["Ba", "4c", 0.3418, 0.25, 0.9047], ["Si", "4c", 0.1981, 0.25, 0.4668], ["Si", "4c", 0.4141, 0.25, 0.5897], ["Si", "8d", 0.1948, 0.0733, 0.6446]], "relaxed_in": "r²SCAN", "starting_structure": "a measured one from the Crystallography Open Database"}, "ground_state": {"method": "r²SCAN", "program": "our DFT code", "energy_above_hull_meV_per_atom": 0, "magnetic_order": "none"}, "notes_on_the_results": {"notes": ["The supercell has 48 atoms, and its images lie 11.3 Å apart. In that cell, at one mean-value k-point, away from Γ, VASP relaxed seven starting distortions with PBEsol, in which none bound the hole, and then the likeliest of them with r²SCAN. In r²SCAN, at that k-point, the undistorted cell's highest filled orbital is 83% on Si and 17% on Ba, counting only what lies within spheres about the atoms.", "No self-trapped hole was found. From the likeliest starting structure it spread too far to count as localised in both functionals, even when the forces that it exerts on the atoms were artificially increased. So the trapping energy is given as 0. A large polaron, wider than the cell, isn't ruled out.", "A starting distortion around a single atom was calculated for Si, and for no other element. A lower state may have been missed, since the starting structures covered none of the two sites of Ba.", "The remaining notes are on the crystal's structure and ground state.", "The crystal's relaxation moved far from the starting structure.", "At its size, the gap in r²SCAN is typically 20 to 40% too narrow, by our tests, and can be under half the real one."]}, "run_times": {"this_property": ["Our DFT code, r²SCAN single point (24 atoms, 18 k-points): 18 s on 4 vCPUs (AMD EPYC).", "Our DFT code, r²SCAN DFPT Γ-point phonons, permittivity and Born charges with their ground state (24 atoms, 36 k-points, further k-points of its own for the field's response): 2.4 min on 16 vCPUs (AMD EPYC)."]}}